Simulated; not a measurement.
{"formula": "CrRhO4", "space_group": "I4_1md", "property": "optical response and colour of a metal", "method": {"name": "r²SCAN+U (U = 1 eV on Cr)", "program": "dft", "known_error": "In our tests on 21 metals, its reflectance near 633 nm missed the measured one by 4 percentage points in the median, but by 19 to 28 in copper, TiN and AuAl₂, and in an earlier test by 38 in VN."}, "notes": ["The spectrum is that of independent particles, without local fields or spin–orbit coupling. The free electrons' damping isn't calculated, but taken as 0.1 eV. The transitions between bands are smeared by 0.1 eV, and their lifetimes, which would smooth peaks and dips, are left out.", "A reflectance is a flat surface's at normal incidence, and the colour is that of its mirror reflection in daylight. They and ε are means over polarisations. The film is free-standing and has that mean ε, and the sunlight is AM1.5G. The sphere is far smaller than the wavelength, and a value for a range is a mean over photon energy. The dip is the lowest clear local minimum from 390 to 750 nm, and its place is only rough.", "These are the figures of the magnetic order that is given, and can change much with that order. The plasma energy and colour can be far off if the moments are false.", "The lowest plasmon is taken as the first energy at which ε₁ rises through zero with an ε₂ under 2, or under 5 if that zero is sharp. The strongest peak of energy loss can lie far higher. Over 8 eV ε₁ often grazes zero, so the plasmon can be many eV wide, and another zero could have counted. Its energy hasn't been tested against measurement.", "The remaining notes are on the crystal's structure and ground state.", "r²SCAN+U can choose the wrong magnetic order, or give one to a crystal that really has none."], "caution": "The crystal's structure or ground state is in some doubt; see the notes after the results.", "structure": {"cell": {"a": 6.315, "c": 6.009}, "sites": [["Cr", "4a", 0, 0, 0], ["Rh", "4a", 0, 0, 0.4958], ["O", "8b", 0, 0.1935, 0.7538], ["O", "8b", 0, 0.1976, 0.242]], "relaxed_in": "r²SCAN+U (U = 1 eV on Cr)", "starting_structure": "a calculated one from the Alexandria database"}, "values": {"unscreened_plasma_energy_of_free_electrons_eV": 2.03, "least_unscreened_plasma_energy_over_polarisations_eV": 1.94, "polarisation_of_plasmon_and_onset": "none, as they are those of the mean ε", "lowest_plasmon_eV": 10.39, "interband_onset_eV": null, "reflectance_percent": {"450 nm": 25, "550 nm": 19, "633 nm": 20, "650 nm": 22}, "permittivity_at_633_nm": {"ε1": 2.9, "ε2": 4.2}, "dip_in_reflectance": {"wavelength_nm": 580, "reflectance_percent": 17}, "interband_ε2": {"0.5 eV": 17, "0.75 eV": 12, "1 eV": 14, "1.25 eV": 12, "1.5 eV": 6.9, "2 eV": 3.8, "3 eV": 5.9, "5 eV": 8.4}, "colour_CIELAB": {"L*": 51, "a*": 3, "b*": -10, "C*": 10}, "sunlight_absorbed_by_an_opaque_piece_percent": 68, "daylight_through_a_10_nm_film_percent": 70, "width_of_hyperbolic_range_eV": 0.0, "absorption_of_a_small_sphere_in_water_um2_per_um3": {"400 to 700 nm": 10, "700 to 1350 nm": 12}, "mean_interband_ε2_from_800_to_2500_nm": 12}, "ground_state": {"method": "r²SCAN+U", "program": "dft", "energy_above_hull_meV_per_atom": 1, "magnetic_order": "ferrimagnetic"}, "notes_on_the_results": {"notes": ["The free electrons' plasma energy is 2.03 eV (2.1 across c and 1.9 along c). The mean ε₁ first rises through zero at 0.66 eV, but with an ε₂ of 14 that is too damped to count as a plasmon. The lowest zero that is sharp, or has little loss, is the plasmon at 10.39 eV.", "Up to 8 eV, the mean ε₂ of the transitions between bands has a local peak of 9.4 at 6.2 eV. It is already over 1 at 0.3 eV, the lowest energy that is looked at, so no onset is given. A clear window, in which it stays under 1 just above the plasmon, is looked for only where the plasmon lies under 5 eV.", "At 633 nm, depending on the polarisation, it reflects 24% across c and 14% along c, a contrast of 10 points.", "Between 0.5 and 5 eV, a small sphere of it in water absorbs with its most prominent peak at 1.78 eV, where its cross-section for each volume is 17 μm² per μm³ and ε is −0.10 + 4.4i for the polarisation that absorbs most. By 5 eV that cross-section has risen further, to 35. The sphere's plasmon needs ε₁ near −3.5 and a small ε₂.", "From 1.33 eV to 1.79 eV, ε₁ is negative for one polarisation and positive for another, and that is the widest of several such stretches. But to count as hyperbolic it has to be larger in size than ε₂ in both, and no such range is 0.05 eV wide. Within that stretch it comes nearest at 1.56 eV, where ε is 2.7 + 5.1i across c and −2.2 + 8.4i along c.", "The remaining notes are on the crystal's structure and ground state.", "The crystal comes out as a metal with its U, which suits insulators: a U favours moments, and an order of charges or orbitals that would open a gap can be missed.", "The ground state leaves out spin–orbit coupling, which is strong on Rh, and can change or remove the moments, and with them the order and any gap."]}, "run_times": {"this_property": ["r²SCAN+U single point with independent-particle optics (12 atoms, 9×9×9 k-mesh, 118 bands, k·p interpolation between the k-points, spin-polarised): 55 s on 16 vCPUs (AMD EPYC)."]}}